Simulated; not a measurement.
{"series": "Wet etching by HF, with 3 further water molecules: Si(OH)₃ bound to a dopant", "what_changes": "the group that leaves", "about": "These values are gathered from the members' own records, and the series may have further members that aren't given here. A pair of members is compared in the methods that have both. The methods disagree on it if two put it in opposite orders, each by more than any stated margin, and it's otherwise too close to tell if one is within that margin. Signs are counted likewise. A percentage is null where the mean size is within the margin. Agreement between methods doesn't show that they're right.", "quantities": [{"quantity": "the free-energy barrier at 25 °C, in kJ/mol, as the largest rise from the separate reactants, their complex or an intermediate", "methods_and_checks": ["Each cluster is a free molecule, whose name gives the bond that breaks after a dash, or as atoms 1 and 2 of its SMILES, and one step's rate isn't a film's etch rate. The functionals' values are def2-TZVPD single points by PySCF 2.15.1, in SMD water unless another continuum is named, on B3LYP-D4's structures, which a learned potential proposed, and with B3LYP-D4's vibrations. Any CCSD(T) is Psi4 1.11's DLPNO, with MP2's correction to the basis limit and ωB97M-V's solvation. The separate reactants are the cluster alone, and the etchant with its waters, each at 1 mol/L but for water, which is pure. Every method's barrier is along the path whose top is the lowest found by ωB97M-V, though it may start from a minimum beside that path, and every method's highest free energy is on that same path, which needn't be the lowest by the other methods. These calculations missed their check against measurements. ωB97M-V's barriers are 13 kJ/mol (17%) off on average for molecules in water, and order 49 of 53 clearly different pairs rightly, but its differences are about as far off as the measured ones are large. Against films' etch rates it's 27 kJ/mol (30%) off for Si, Ge and their compounds, and 44 (54%) too low for metals' oxides. It orders only 24 of 35 clear pairs of films rightly, and wrongly makes nitride faster than silica in dilute HF, and Ge slower than Si in H₂O₂."], "members": [{"member": "Si(OH)₃–SiH₃", "note": "Associative.", "ωB97M-V": 71.5, "PBE0-D3(BJ)": 73.0, "r²SCAN-D4": 67.6, "LC-ωPBE-D3(BJ)": 91.0, "CCSD(T)": 82.6, "ωB97M-V in C-PCM": 79.7}, {"member": "Si(OH)₃–BH₃⁻", "note": "Direct.", "ωB97M-V": 78.3, "PBE0-D3(BJ)": 68.6, "r²SCAN-D4": 58.5, "LC-ωPBE-D3(BJ)": 75.2, "CCSD(T)": 79.6, "ωB97M-V in C-PCM": 72.6}, {"member": "Si(OH)₃–PH₂", "note": "Associative.", "ωB97M-V": 60.7, "PBE0-D3(BJ)": 60.8, "r²SCAN-D4": 54.9, "LC-ωPBE-D3(BJ)": 61.1, "CCSD(T)": 71.1, "ωB97M-V in C-PCM": 70.7}, {"member": "Si(OH)₃–AsH₂", "note": "Associative.", "ωB97M-V": 58.5, "PBE0-D3(BJ)": 58.6, "r²SCAN-D4": 53.9, "LC-ωPBE-D3(BJ)": 65.3, "ωB97M-V in C-PCM": 64.3}, {"member": "Si(OH)₃–SbH₂", "note": "Associative.", "ωB97M-V": 54.2, "PBE0-D3(BJ)": 54.1, "r²SCAN-D4": 46.5, "LC-ωPBE-D3(BJ)": 59.0, "ωB97M-V in C-PCM": 65.6}], "agreement": {"margin": 4.0, "all methods": {"on_each_member's_sign": {"agree": 5, "disagree": 0}, "on_each_pair's_order": {"agree": 5, "disagree": 2, "too_close_to_tell": 3}}, "PBE0-D3(BJ) against ωB97M-V": {"on_each_member's_sign": {"agree": 5, "disagree": 0}, "on_each_pair's_order": {"agree": 8, "disagree": 1, "too_close_to_tell": 1}, "mean_difference": -1.62, "mean_absolute_difference_as_percent_of_the_mean_size": 3.6, "mean_absolute_difference_in_changes_between_members_as_percent_of_their_mean_size": 36.9}, "r²SCAN-D4 against ωB97M-V": {"on_each_member's_sign": {"agree": 5, "disagree": 0}, "on_each_pair's_order": {"agree": 7, "disagree": 1, "too_close_to_tell": 2}, "mean_difference": -8.36, "mean_absolute_difference_as_percent_of_the_mean_size": 12.9, "mean_absolute_difference_in_changes_between_members_as_percent_of_their_mean_size": 57.0}, "LC-ωPBE-D3(BJ) against ωB97M-V": {"on_each_member's_sign": {"agree": 5, "disagree": 0}, "on_each_pair's_order": {"agree": 7, "disagree": 1, "too_close_to_tell": 2}, "mean_difference": 5.68, "mean_absolute_difference_as_percent_of_the_mean_size": 10.7, "mean_absolute_difference_in_changes_between_members_as_percent_of_their_mean_size": 84.3}, "ωB97M-V in C-PCM against ωB97M-V": {"on_each_member's_sign": {"agree": 5, "disagree": 0}, "on_each_pair's_order": {"agree": 6, "disagree": 1, "too_close_to_tell": 3}, "mean_difference": 5.94, "mean_absolute_difference_as_percent_of_the_mean_size": 12.7, "mean_absolute_difference_in_changes_between_members_as_percent_of_their_mean_size": 62.7}, "CCSD(T) against ωB97M-V": {"on_each_member's_sign": {"agree": 3, "disagree": 0}, "on_each_pair's_order": {"agree": 2, "disagree": 0, "too_close_to_tell": 1}, "mean_difference": 7.6, "mean_absolute_difference_as_percent_of_the_mean_size": 10.8, "mean_absolute_difference_in_changes_between_members_as_percent_of_their_mean_size": 55.7}}}, {"quantity": "the path's highest free energy above the separate reactants at 25 °C, in kJ/mol", "methods_and_checks": ["Each cluster is a free molecule, whose name gives the bond that breaks after a dash, or as atoms 1 and 2 of its SMILES, and one step's rate isn't a film's etch rate. The functionals' values are def2-TZVPD single points by PySCF 2.15.1, in SMD water unless another continuum is named, on B3LYP-D4's structures, which a learned potential proposed, and with B3LYP-D4's vibrations. Any CCSD(T) is Psi4 1.11's DLPNO, with MP2's correction to the basis limit and ωB97M-V's solvation. The separate reactants are the cluster alone, and the etchant with its waters, each at 1 mol/L but for water, which is pure. Every method's barrier is along the path whose top is the lowest found by ωB97M-V, though it may start from a minimum beside that path, and every method's highest free energy is on that same path, which needn't be the lowest by the other methods. These calculations missed their check against measurements. ωB97M-V's barriers are 13 kJ/mol (17%) off on average for molecules in water, and order 49 of 53 clearly different pairs rightly, but its differences are about as far off as the measured ones are large. Against films' etch rates it's 27 kJ/mol (30%) off for Si, Ge and their compounds, and 44 (54%) too low for metals' oxides. It orders only 24 of 35 clear pairs of films rightly, and wrongly makes nitride faster than silica in dilute HF, and Ge slower than Si in H₂O₂."], "members": [{"member": "Si(OH)₃–SiH₃", "ωB97M-V": 71.5, "PBE0-D3(BJ)": 73.0, "r²SCAN-D4": 67.6, "LC-ωPBE-D3(BJ)": 91.0, "CCSD(T)": 82.6, "ωB97M-V in C-PCM": 79.7}, {"member": "Si(OH)₃–BH₃⁻", "ωB97M-V": 78.3, "PBE0-D3(BJ)": 68.6, "r²SCAN-D4": 58.5, "LC-ωPBE-D3(BJ)": 75.2, "CCSD(T)": 79.6, "ωB97M-V in C-PCM": 72.6}, {"member": "Si(OH)₃–PH₂", "ωB97M-V": 60.7, "PBE0-D3(BJ)": 60.8, "r²SCAN-D4": 54.9, "LC-ωPBE-D3(BJ)": 61.1, "CCSD(T)": 71.1, "ωB97M-V in C-PCM": 70.7}, {"member": "Si(OH)₃–AsH₂", "ωB97M-V": 58.5, "PBE0-D3(BJ)": 58.6, "r²SCAN-D4": 53.9, "LC-ωPBE-D3(BJ)": 65.3, "ωB97M-V in C-PCM": 64.3}, {"member": "Si(OH)₃–SbH₂", "ωB97M-V": 54.2, "PBE0-D3(BJ)": 54.1, "r²SCAN-D4": 46.5, "LC-ωPBE-D3(BJ)": 59.0, "ωB97M-V in C-PCM": 65.6}], "agreement": {"margin": 4.0, "all methods": {"on_each_member's_sign": {"agree": 5, "disagree": 0}, "on_each_pair's_order": {"agree": 5, "disagree": 2, "too_close_to_tell": 3}}, "PBE0-D3(BJ) against ωB97M-V": {"on_each_member's_sign": {"agree": 5, "disagree": 0}, "on_each_pair's_order": {"agree": 8, "disagree": 1, "too_close_to_tell": 1}, "mean_difference": -1.62, "mean_absolute_difference_as_percent_of_the_mean_size": 3.6, "mean_absolute_difference_in_changes_between_members_as_percent_of_their_mean_size": 36.9}, "r²SCAN-D4 against ωB97M-V": {"on_each_member's_sign": {"agree": 5, "disagree": 0}, "on_each_pair's_order": {"agree": 7, "disagree": 1, "too_close_to_tell": 2}, "mean_difference": -8.36, "mean_absolute_difference_as_percent_of_the_mean_size": 12.9, "mean_absolute_difference_in_changes_between_members_as_percent_of_their_mean_size": 57.0}, "LC-ωPBE-D3(BJ) against ωB97M-V": {"on_each_member's_sign": {"agree": 5, "disagree": 0}, "on_each_pair's_order": {"agree": 7, "disagree": 1, "too_close_to_tell": 2}, "mean_difference": 5.68, "mean_absolute_difference_as_percent_of_the_mean_size": 10.7, "mean_absolute_difference_in_changes_between_members_as_percent_of_their_mean_size": 84.3}, "ωB97M-V in C-PCM against ωB97M-V": {"on_each_member's_sign": {"agree": 5, "disagree": 0}, "on_each_pair's_order": {"agree": 6, "disagree": 1, "too_close_to_tell": 3}, "mean_difference": 5.94, "mean_absolute_difference_as_percent_of_the_mean_size": 12.7, "mean_absolute_difference_in_changes_between_members_as_percent_of_their_mean_size": 62.7}, "CCSD(T) against ωB97M-V": {"on_each_member's_sign": {"agree": 3, "disagree": 0}, "on_each_pair's_order": {"agree": 2, "disagree": 0, "too_close_to_tell": 1}, "mean_difference": 7.6, "mean_absolute_difference_as_percent_of_the_mean_size": 10.8, "mean_absolute_difference_in_changes_between_members_as_percent_of_their_mean_size": 55.7}}}, {"quantity": "the free energy of the whole reaction with the neutral reagent, between separate molecules with no explicit water at 25 °C, in kJ/mol", "methods_and_checks": ["Each cluster is a free molecule, whose name gives the bond that breaks after a dash, or as atoms 1 and 2 of its SMILES, and one step's rate isn't a film's etch rate. The functionals' values are def2-TZVPD single points by PySCF 2.15.1, in SMD water unless another continuum is named, on B3LYP-D4's structures, which a learned potential proposed, and with B3LYP-D4's vibrations. Any CCSD(T) is Psi4 1.11's DLPNO, with MP2's correction to the basis limit and ωB97M-V's solvation. The separate reactants are the cluster alone, and the etchant with its waters, each at 1 mol/L but for water, which is pure.", "Against eight measured equilibria, ωB97M-V's net reactions are 28 kJ/mol (109%) too favourable for the four in which HF replaces a borate's OH, and 6 (47%) off on average for the rest.", "Against the NBS tables (Wagman et al., J. Phys. Chem. Ref. Data 11, Suppl. 2, 1982), ωB97M-V in SMD hydrates a lone HF 14 kJ/mol (43%) too weakly, and a water 4 kJ/mol (16%) too strongly, which by itself makes the side with HF too high."], "members": [{"member": "Si(OH)₃–SiH₃", "ωB97M-V": -163.8, "PBE0-D3(BJ)": -142.8, "r²SCAN-D4": -160.7, "LC-ωPBE-D3(BJ)": -148.9, "CCSD(T)": -160.9, "ωB97M-V in C-PCM": -165.5}, {"member": "Si(OH)₃–BH₃⁻", "ωB97M-V": -143.2, "PBE0-D3(BJ)": -131.3, "r²SCAN-D4": -148.8, "LC-ωPBE-D3(BJ)": -135.6, "CCSD(T)": -143.8, "ωB97M-V in C-PCM": -142.3}, {"member": "Si(OH)₃–PH₂", "ωB97M-V": -132.1, "PBE0-D3(BJ)": -116.1, "r²SCAN-D4": -130.3, "LC-ωPBE-D3(BJ)": -121.5, "CCSD(T)": -130.9, "ωB97M-V in C-PCM": -135.2}, {"member": "Si(OH)₃–AsH₂", "ωB97M-V": -126.4, "PBE0-D3(BJ)": -111.3, "r²SCAN-D4": -126.1, "LC-ωPBE-D3(BJ)": -117.4, "CCSD(T)": -125.3, "ωB97M-V in C-PCM": -128.8}, {"member": "Si(OH)₃–SbH₂", "ωB97M-V": -131.2, "PBE0-D3(BJ)": -114.1, "r²SCAN-D4": -130.7, "LC-ωPBE-D3(BJ)": -121.8, "CCSD(T)": -128.7, "ωB97M-V in C-PCM": -133.1}], "agreement": {"margin": 4.0, "all methods": {"on_each_member's_sign": {"agree": 5, "disagree": 0}, "on_each_pair's_order": {"agree": 8, "disagree": 0, "too_close_to_tell": 2}}, "PBE0-D3(BJ) against ωB97M-V": {"on_each_member's_sign": {"agree": 5, "disagree": 0}, "on_each_pair's_order": {"agree": 8, "disagree": 0, "too_close_to_tell": 2}, "mean_difference": 16.2, "mean_absolute_difference_as_percent_of_the_mean_size": 11.6, "mean_absolute_difference_in_changes_between_members_as_percent_of_their_mean_size": 23.3}, "r²SCAN-D4 against ωB97M-V": {"on_each_member's_sign": {"agree": 5, "disagree": 0}, "on_each_pair's_order": {"agree": 9, "disagree": 0, "too_close_to_tell": 1}, "mean_difference": 0.02, "mean_absolute_difference_as_percent_of_the_mean_size": 1.6, "mean_absolute_difference_in_changes_between_members_as_percent_of_their_mean_size": 21.8}, "LC-ωPBE-D3(BJ) against ωB97M-V": {"on_each_member's_sign": {"agree": 5, "disagree": 0}, "on_each_pair's_order": {"agree": 9, "disagree": 0, "too_close_to_tell": 1}, "mean_difference": 10.3, "mean_absolute_difference_as_percent_of_the_mean_size": 7.4, "mean_absolute_difference_in_changes_between_members_as_percent_of_their_mean_size": 18.7}, "CCSD(T) against ωB97M-V": {"on_each_member's_sign": {"agree": 5, "disagree": 0}, "on_each_pair's_order": {"agree": 8, "disagree": 0, "too_close_to_tell": 2}, "mean_difference": 1.42, "mean_absolute_difference_as_percent_of_the_mean_size": 1.2, "mean_absolute_difference_in_changes_between_members_as_percent_of_their_mean_size": 9.7}, "ωB97M-V in C-PCM against ωB97M-V": {"on_each_member's_sign": {"agree": 5, "disagree": 0}, "on_each_pair's_order": {"agree": 9, "disagree": 0, "too_close_to_tell": 1}, "mean_difference": -1.64, "mean_absolute_difference_as_percent_of_the_mean_size": 1.4, "mean_absolute_difference_in_changes_between_members_as_percent_of_their_mean_size": 10.0}}}]}